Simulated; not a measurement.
{"formula": "Y2TiTaSi2", "space_group": "P-4m2", "property": "magnetic moments under pressure", "method": {"name": "r²SCAN, from cells of slightly less and more volume with the shape and atoms relaxed, at 0 K", "program": "dft", "known_error": "In our tests of r²SCAN on three strongly magnetic metals, the net moment's fall with pressure was within 12% of the measured one in two of them, but three times too small in YFe₂, and in 29 crystals whose d ln m/d ln V was 1 or more, another meta-GGA found no magnetic order in half, and typically differed by a factor of two in the rest."}, "notes": ["The values leave out spin–orbit coupling."], "caution": "The crystal's structure or ground state is in some doubt; see the notes after the results.", "structure": {"cell": {"a": 4.003, "c": 7.717}, "sites": [["Y", "2g", 0, 0.5, 0.3473], ["Ti", "1a", 0, 0, 0], ["Ta", "1b", 0.5, 0.5, 0], ["Si", "2g", 0, 0.5, 0.765]], "relaxed_in": "r²SCAN", "starting_structure": "a calculated one from the Open Quantum Materials Database"}, "values": {"log_moment_slope_with_log_volume": 0.11, "hydrostatic_bulk_modulus_GPa": 102}, "ground_state": {"method": "r²SCAN", "program": "dft", "energy_above_hull_meV_per_atom": 19, "magnetic_order": "antiferromagnetic"}, "notes_on_the_results": {"notes": ["With 2% less and more volume (steps of 0.02 in ln V), and the shape and atoms relaxed, in the same magnetic order, the pressure changes by +2.12 and −1.94 GPa, which is a bulk modulus of 102 GPa. Each 1% of volume changes a by 0.31% and c by 0.37%.", "The integral of the spin density's size, which is 0.19 μB per atom, changes by −0.19% when squeezed and by +0.24% when stretched, so d ln m/d ln V is 0.11.", "The remaining notes are on the crystal's structure and ground state.", "Only some starts reach its moments, and DFT often gives such a metal moments that the real one lacks, so this one's may not be real."]}, "run_times": {"this_property": ["r²SCAN relaxation in a fixed cell, 5 runs (12 atoms, 392 k-points, spin-polarised): from 35 s (1 step) to 1.8 min (4 steps) on 16 vCPUs (Intel Xeon), summing to 6.8 min."]}}